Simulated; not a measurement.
{"formula": "CsRbP3", "space_group": "Fmmm", "property": "spin–orbit splittings at the band edges", "method": {"name": "r²SCAN with spin–orbit coupling", "program": "dft", "known_error": "In our tests on 11 semiconductors with no atom heavier than tellurium, r²SCAN's split-off energies were typically 5% under the measured ones (in Carrier and Wei, arXiv:cond-mat/0403409), while its gaps are usually too narrow, and its spin splittings have had only one test against measurement (Sakano et al., arXiv:1205.3005)."}, "notes": ["The bands, and so the gap, were made self-consistent with spin–orbit coupling, with no atom moved.", "The crystal has an inversion, which with time reversal keeps every level twofold, so no band's spins are split.", "Coordinates of k are in the reciprocal axes of the conventional cell."], "caution": "The crystal's structure or ground state is in some doubt; see the notes after the results.", "values": {"r²SCAN_gap_without_the_coupling_eV": 1.01, "r²SCAN_gap_with_the_coupling_eV": 1.02, "valence_top_at": "zone-boundary point k = (0, 1, 0)", "conduction_bottom_at": "near k = (0.14, 1, 0)", "valence_spin_splitting_meV": 0, "valence_spin_splitting_coefficient_α_eV_Å": 0, "conduction_spin_splitting_meV": 0, "conduction_spin_splitting_coefficient_α_eV_Å": 0}, "structure": {"cell": {"a": 8.844, "b": 9.797, "c": 15.369}, "sites": [["Cs", "8f", 0.25, 0.25, 0.25], ["Rb", "8h", 0, 0.224, 0], ["P", "8i", 0, 0, 0.3598], ["P", "16n", 0.2108, 0, 0.4299]], "relaxed_in": "r²SCAN+rVV10", "starting_structure": "a calculated one, made by putting other elements into a structure from the Materials Project or the Crystallography Open Database and relaxing it with the learned potential PET-OMat"}, "ground_state": {"method": "r²SCAN+rVV10", "program": "dft", "energy_above_hull_meV_per_atom": 2, "magnetic_order": "none"}, "notes_on_the_results": {"notes": ["Without the coupling, neither edge is a threefold level that lies clear of the other bands, so no split-off energy is given.", "The remaining notes are on the crystal's structure and ground state.", "At its size, the gap in r²SCAN+rVV10 is typically 20 to 40% too narrow, by our tests, and can be under half the real one."]}, "run_times": {"this_property": ["r²SCAN single point, 2 runs (10 atoms): 8 s (32 k-points) and 13 s (128 k-points) on 4 vCPUs (Intel Xeon).", "r²SCAN single point with band energies, 3 runs (10 atoms, 32 k-points): from 12 s (bands at 17 k-points) to 17 s (bands at 64 k-points) on 4 vCPUs, summing to 42 s.", "r²SCAN+SOC single point with band energies (10 atoms, 32 k-points, with a search for the band edges over many further k-points): 13 s on 16 vCPUs (AMD EPYC).", "Together these used 7.7 vCPU-minutes."]}}